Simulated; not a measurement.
{"formula": "SrTaO3", "space_group": "Pnma", "property": "shifts of the vibrations at Γ with pressure", "method": {"name": "harmonic modes at Γ, from force constants by perturbation theory in r²SCAN, in cells with 2% less and more volume, with the shape and atoms relaxed", "program": "The DFT code, with our own scripts for the modes and their slopes", "known_error": "In our only test on a metal, Sb, the slope was nearly twice the measured one, while in 14 insulators without moments, half of 62 measured slopes, all under 10 cm⁻¹ per GPa, were met within 0.4."}, "notes": ["A Grüneisen parameter is −d ln ν/d ln V, and a slope is that times the frequency over the bulk modulus, both at zero pressure and 0 K.", "Under 50 cm⁻¹ neither a Grüneisen parameter nor a slope counts as a value, since a small error in the forces can change them much.", "In our tests, two codes' Grüneisen parameters differed by up to 0.15 for lines above 170 cm⁻¹, and mostly by up to 0.4 for those from 90 to 150, and none under 90 was compared. For a line near 90 cm⁻¹ that pressure softens fast, they were −5.9 and −4.4.", "In our tests on 20 non-magnetic metals in r²SCAN, 1.5 times the k-points along each axis changed the highest line's Grüneisen parameter by 3% or less in 18, and by 10 and 14% in the other two.", "The k-points can move a metal's low modes far: in our tests a denser mesh raised one by half in one metal, and made a large imaginary one real in another.", "The values leave out spin–orbit coupling."], "caution": "Some of these results are doubtful; see the notes after them.", "values": {"highest_mode_slope_cm-1_per_GPa": 6.0, "highest_mode_gruneisen_parameter": 1.44, "least_gruneisen_parameter_of_modes_from_50_cm-1": null, "modes": [{"frequency_cm-1": 23, "symmetry": "B2g", "allowed_in": "Raman", "gruneisen_parameter": null, "slope_cm-1_per_GPa": null, "kinetic_energy_and_motion": "O 73%, Sr 27%"}, {"frequency_cm-1": 34, "symmetry": "Ag", "allowed_in": "Raman", "gruneisen_parameter": null, "slope_cm-1_per_GPa": null, "kinetic_energy_and_motion": "O 69%, Sr 31%"}, {"frequency_cm-1": 88, "symmetry": "Au", "allowed_in": "neither Raman nor infrared", "gruneisen_parameter": 4.0, "slope_cm-1_per_GPa": 1.9, "kinetic_energy_and_motion": "Sr 90%"}, {"frequency_cm-1": 91, "symmetry": "Ag", "allowed_in": "Raman", "gruneisen_parameter": null, "slope_cm-1_per_GPa": null, "kinetic_energy_and_motion": "Sr 65%, O 35%"}, {"frequency_cm-1": 92, "symmetry": "B1g", "allowed_in": "Raman", "gruneisen_parameter": 5.8, "slope_cm-1_per_GPa": 2.9, "kinetic_energy_and_motion": "O 80%, Sr 20%"}, {"frequency_cm-1": 92, "symmetry": "B2g", "allowed_in": "Raman", "gruneisen_parameter": 5.0, "slope_cm-1_per_GPa": 2.5, "kinetic_energy_and_motion": "Sr 81%, O 19%"}, {"frequency_cm-1": 93, "symmetry": "B3u", "allowed_in": "infrared", "gruneisen_parameter": 3.7, "slope_cm-1_per_GPa": 1.9, "kinetic_energy_and_motion": "Sr 80%, Ta 15%"}, {"frequency_cm-1": 93, "symmetry": "B1u", "allowed_in": "infrared", "gruneisen_parameter": 3.6, "slope_cm-1_per_GPa": 1.8, "kinetic_energy_and_motion": "Sr 81%"}, {"frequency_cm-1": 95, "symmetry": "B2u", "allowed_in": "infrared", "gruneisen_parameter": 1.1, "slope_cm-1_per_GPa": 0.6, "kinetic_energy_and_motion": "Ta 85%, O 15%"}, {"frequency_cm-1": 96, "symmetry": "Au", "allowed_in": "neither Raman nor infrared", "gruneisen_parameter": 1.8, "slope_cm-1_per_GPa": 0.9, "kinetic_energy_and_motion": "Ta 77%"}, {"frequency_cm-1": 112, "symmetry": "Ag", "allowed_in": "Raman", "gruneisen_parameter": 5.1, "slope_cm-1_per_GPa": 3.1, "kinetic_energy_and_motion": "Sr 67%, O 33%"}, {"frequency_cm-1": 113, "symmetry": "B3u", "allowed_in": "infrared", "gruneisen_parameter": 4.6, "slope_cm-1_per_GPa": 2.8, "kinetic_energy_and_motion": "Sr 79%, Ta 17%"}, {"frequency_cm-1": 114, "symmetry": "B1u", "allowed_in": "infrared", "gruneisen_parameter": 4.9, "slope_cm-1_per_GPa": 3.0, "kinetic_energy_and_motion": "Sr 78%, Ta 18%"}, {"frequency_cm-1": 116, "symmetry": "B2u", "allowed_in": "infrared", "gruneisen_parameter": 5.8, "slope_cm-1_per_GPa": 3.7, "kinetic_energy_and_motion": "Sr 72%, Ta 21%"}, {"frequency_cm-1": 120, "symmetry": "B2g", "allowed_in": "Raman", "gruneisen_parameter": 4.8, "slope_cm-1_per_GPa": 3.1, "kinetic_energy_and_motion": "Sr 91%"}, {"frequency_cm-1": 120, "symmetry": "B3g", "allowed_in": "Raman", "gruneisen_parameter": 4.4, "slope_cm-1_per_GPa": 2.9, "kinetic_energy_and_motion": "Sr 100%"}, {"frequency_cm-1": 128, "symmetry": "Au", "allowed_in": "neither Raman nor infrared", "gruneisen_parameter": 0.0, "slope_cm-1_per_GPa": 0.0, "kinetic_energy_and_motion": "Ta 96%"}, {"frequency_cm-1": 130, "symmetry": "Ag", "allowed_in": "Raman", "gruneisen_parameter": 9.9, "slope_cm-1_per_GPa": 7.0, "kinetic_energy_and_motion": "O 63%, Sr 37%"}, {"frequency_cm-1": 157, "symmetry": "B1g", "allowed_in": "Raman", "gruneisen_parameter": 4.0, "slope_cm-1_per_GPa": 3.4, "kinetic_energy_and_motion": "Sr 80%, O 20%"}, {"frequency_cm-1": 184, "symmetry": "B3u", "allowed_in": "infrared", "gruneisen_parameter": 2.24, "slope_cm-1_per_GPa": 2.2, "kinetic_energy_and_motion": "Ta 86%"}, {"frequency_cm-1": 205, "symmetry": "B1u", "allowed_in": "infrared", "gruneisen_parameter": 1.78, "slope_cm-1_per_GPa": 2.0, "kinetic_energy_and_motion": "Ta 71%, O 19%"}, {"frequency_cm-1": 207, "symmetry": "B3u", "allowed_in": "infrared", "gruneisen_parameter": 2.08, "slope_cm-1_per_GPa": 2.3, "kinetic_energy_and_motion": "Ta 71%, O 19%"}, {"frequency_cm-1": 232, "symmetry": "B1u", "allowed_in": "infrared", "gruneisen_parameter": 0.98, "slope_cm-1_per_GPa": 1.2, "kinetic_energy_and_motion": "Ta 100%"}, {"frequency_cm-1": 232, "symmetry": "Au", "allowed_in": "neither Raman nor infrared", "gruneisen_parameter": 1.01, "slope_cm-1_per_GPa": 1.3, "kinetic_energy_and_motion": "Ta 100%"}, {"frequency_cm-1": 233, "symmetry": "B2u", "allowed_in": "infrared", "gruneisen_parameter": 1.03, "slope_cm-1_per_GPa": 1.3, "kinetic_energy_and_motion": "Ta 100%"}, {"frequency_cm-1": 284, "symmetry": "Ag", "allowed_in": "Raman", "gruneisen_parameter": 0.33, "slope_cm-1_per_GPa": 0.5, "kinetic_energy_and_motion": "O 100%"}, {"frequency_cm-1": 287, "symmetry": "B2g", "allowed_in": "Raman", "gruneisen_parameter": 0.88, "slope_cm-1_per_GPa": 1.4, "kinetic_energy_and_motion": "O 100%"}, {"frequency_cm-1": 306, "symmetry": "B3g", "allowed_in": "Raman", "gruneisen_parameter": 0.97, "slope_cm-1_per_GPa": 1.6, "kinetic_energy_and_motion": "O 100%"}, {"frequency_cm-1": 307, "symmetry": "B1g", "allowed_in": "Raman", "gruneisen_parameter": 1.06, "slope_cm-1_per_GPa": 1.8, "kinetic_energy_and_motion": "O 100%"}, {"frequency_cm-1": 307, "symmetry": "B3u", "allowed_in": "infrared", "gruneisen_parameter": 0.51, "slope_cm-1_per_GPa": 0.9, "kinetic_energy_and_motion": "O 99%"}, {"frequency_cm-1": 311, "symmetry": "B1u", "allowed_in": "infrared", "gruneisen_parameter": 0.71, "slope_cm-1_per_GPa": 1.2, "kinetic_energy_and_motion": "O 99%"}, {"frequency_cm-1": 318, "symmetry": "Au", "allowed_in": "neither Raman nor infrared", "gruneisen_parameter": 0.98, "slope_cm-1_per_GPa": 1.7, "kinetic_energy_and_motion": "O 99%"}, {"frequency_cm-1": 334, "symmetry": "B2u", "allowed_in": "infrared", "gruneisen_parameter": 0.56, "slope_cm-1_per_GPa": 1.0, "kinetic_energy_and_motion": "O 88%"}, {"frequency_cm-1": 334, "symmetry": "Au", "allowed_in": "neither Raman nor infrared", "gruneisen_parameter": 0.74, "slope_cm-1_per_GPa": 1.3, "kinetic_energy_and_motion": "O 88%"}, {"frequency_cm-1": 338, "symmetry": "B1u", "allowed_in": "infrared", "gruneisen_parameter": 0.98, "slope_cm-1_per_GPa": 1.8, "kinetic_energy_and_motion": "O 100%"}, {"frequency_cm-1": 344, "symmetry": "B3u", "allowed_in": "infrared", "gruneisen_parameter": 0.49, "slope_cm-1_per_GPa": 0.9, "kinetic_energy_and_motion": "O 80%, Ta 20%"}, {"frequency_cm-1": 345, "symmetry": "B1u", "allowed_in": "infrared", "gruneisen_parameter": 0.6, "slope_cm-1_per_GPa": 1.1, "kinetic_energy_and_motion": "O 80%, Ta 19%"}, {"frequency_cm-1": 349, "symmetry": "B2u", "allowed_in": "infrared", "gruneisen_parameter": 0.77, "slope_cm-1_per_GPa": 1.5, "kinetic_energy_and_motion": "O 81%, Ta 19%"}, {"frequency_cm-1": 380, "symmetry": "B3u", "allowed_in": "infrared", "gruneisen_parameter": 0.28, "slope_cm-1_per_GPa": 0.6, "kinetic_energy_and_motion": "O 82%, Ta 15%"}, {"frequency_cm-1": 380, "symmetry": "B1u", "allowed_in": "infrared", "gruneisen_parameter": 0.43, "slope_cm-1_per_GPa": 0.9, "kinetic_energy_and_motion": "O 82%, Ta 15%"}, {"frequency_cm-1": 408, "symmetry": "B2g", "allowed_in": "Raman", "gruneisen_parameter": 0.43, "slope_cm-1_per_GPa": 0.9, "kinetic_energy_and_motion": "O 100%"}, {"frequency_cm-1": 410, "symmetry": "Ag", "allowed_in": "Raman", "gruneisen_parameter": 0.66, "slope_cm-1_per_GPa": 1.5, "kinetic_energy_and_motion": "O 100%"}, {"frequency_cm-1": 413, "symmetry": "B3g", "allowed_in": "Raman", "gruneisen_parameter": 0.72, "slope_cm-1_per_GPa": 1.6, "kinetic_energy_and_motion": "O 100%"}, {"frequency_cm-1": 422, "symmetry": "B2g", "allowed_in": "Raman", "gruneisen_parameter": 0.93, "slope_cm-1_per_GPa": 2.1, "kinetic_energy_and_motion": "O 100%"}, {"frequency_cm-1": 431, "symmetry": "B3u", "allowed_in": "infrared", "gruneisen_parameter": 0.31, "slope_cm-1_per_GPa": 0.7, "kinetic_energy_and_motion": "O 86%"}, {"frequency_cm-1": 588, "symmetry": "Au", "allowed_in": "neither Raman nor infrared", "gruneisen_parameter": 2.08, "slope_cm-1_per_GPa": 6.6, "kinetic_energy_and_motion": "O 96%; stretches Ta–O"}, {"frequency_cm-1": 603, "symmetry": "B2u", "allowed_in": "infrared", "gruneisen_parameter": 1.87, "slope_cm-1_per_GPa": 6.1, "kinetic_energy_and_motion": "O 97%; stretches Ta–O"}, {"frequency_cm-1": 604, "symmetry": "Au", "allowed_in": "neither Raman nor infrared", "gruneisen_parameter": 1.93, "slope_cm-1_per_GPa": 6.3, "kinetic_energy_and_motion": "O 97%; stretches Ta–O"}, {"frequency_cm-1": 619, "symmetry": "B3u", "allowed_in": "infrared", "gruneisen_parameter": 1.75, "slope_cm-1_per_GPa": 5.9, "kinetic_energy_and_motion": "O 97%; stretches Ta–O"}, {"frequency_cm-1": 621, "symmetry": "B1u", "allowed_in": "infrared", "gruneisen_parameter": 1.8, "slope_cm-1_per_GPa": 6.0, "kinetic_energy_and_motion": "O 97%; stretches Ta–O"}, {"frequency_cm-1": 622, "symmetry": "B2u", "allowed_in": "infrared", "gruneisen_parameter": 1.81, "slope_cm-1_per_GPa": 6.1, "kinetic_energy_and_motion": "O 97%; stretches Ta–O"}, {"frequency_cm-1": 632, "symmetry": "B1g", "allowed_in": "Raman", "gruneisen_parameter": 1.82, "slope_cm-1_per_GPa": 6.2, "kinetic_energy_and_motion": "O 100%; stretches Ta–O"}, {"frequency_cm-1": 636, "symmetry": "Ag", "allowed_in": "Raman", "gruneisen_parameter": 1.75, "slope_cm-1_per_GPa": 6.0, "kinetic_energy_and_motion": "O 100%; stretches Ta–O"}, {"frequency_cm-1": 702, "symmetry": "B1g", "allowed_in": "Raman", "gruneisen_parameter": 1.56, "slope_cm-1_per_GPa": 5.9, "kinetic_energy_and_motion": "O 100%; stretches Ta–O"}, {"frequency_cm-1": 705, "symmetry": "B2g", "allowed_in": "Raman", "gruneisen_parameter": 1.6, "slope_cm-1_per_GPa": 6.1, "kinetic_energy_and_motion": "O 100%; stretches Ta–O"}, {"frequency_cm-1": 710, "symmetry": "B3g", "allowed_in": "Raman", "gruneisen_parameter": 1.62, "slope_cm-1_per_GPa": 6.2, "kinetic_energy_and_motion": "O 100%; stretches Ta–O"}, {"frequency_cm-1": 765, "symmetry": "B3g", "allowed_in": "Raman", "gruneisen_parameter": 1.44, "slope_cm-1_per_GPa": 6.0, "kinetic_energy_and_motion": "O 100%; stretches Ta–O"}], "bulk_modulus_GPa": 185, "percent_change_of_axes_for_1_percent_of_volume": {"a": 0.37, "b": 0.28, "c": 0.35}}, "structure": {"cell": {"a": 5.68, "b": 8.082, "c": 5.686}, "sites": [["Sr", "4c", 0.005, 0.25, 0.4997], ["Ta", "4a", 0, 0, 0], ["O", "4c", 0.4988, 0.25, 0.4864], ["O", "8d", 0.2256, 0.5068, 0.2743]], "relaxed_in": "r²SCAN", "starting_structure": "a calculated one from the Open Quantum Materials Database"}, "ground_state": {"method": "r²SCAN", "program": "dft", "energy_above_hull_meV_per_atom": 72, "magnetic_order": "none"}, "notes_on_the_results": {"notes": ["The line at 91 cm⁻¹ moves too unevenly on the two sides to have a single slope. Squeezing and stretching give Grüneisen parameters of 5.83 and 3.46. Any other figure for such a line is the mean of the two sides', and counts as no value.", "If it's really a metal, free electrons largely hide the infrared lines.", "In its harmonic spectrum, by frozen waves, a mode at Γ or on the zone's boundary is too soft, beside the calculation's noise, to be sure of its frequency or that it's real."]}, "run_times": {"this_property": ["r²SCAN relaxation in a fixed cell, 8 runs (20 atoms, 350 k-points): from 26 s (1 step) to 70 s (7 steps) on 16 vCPUs (Intel Xeon), summing to 6.7 min.", "r²SCAN DFPT Γ-point phonons with their ground state, 3 runs (20 atoms, 350 k-points): 22 to 78 min each on 16 vCPUs, summing to 2.5 h.", "Together these used 42 vCPU-hours."]}}